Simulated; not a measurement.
{"formula": "BaCuIn4", "space_group": "Pmma", "property": "electric field gradients and quadrupole couplings", "method": {"name": "r²SCAN", "program": "dft", "known_error": "In our tests on 74 crystals, 83 quadrupole couplings of various elements lay typically 10% from the measured ones, and within 25% four times in five, though small ones can be far off."}, "notes": ["Spin–orbit coupling is left out, which can move the gradients at and beside In. In our tests it moved some heavy elements' by next to nothing, and Bi's in Bi₂Se₃ by over half."], "caution": "Some of these results are doubtful; see the notes after them.", "values": {"sites": null}, "structure": {"cell": {"a": 8.563, "b": 4.405, "c": 8.472}, "sites": [["Ba", "2e", 0.25, 0, 0.4042], ["Cu", "2e", 0.25, 0, 0.825], ["In", "2a", 0, 0, 0], ["In", "2f", 0.25, 0.5, 0.0646], ["In", "4j", 0.0717, 0.5, 0.722]], "relaxed_in": "r²SCAN", "starting_structure": "a calculated one from the Alexandria database"}, "ground_state": {"method": "r²SCAN", "program": "dft", "energy_above_hull_meV_per_atom": 111, "magnetic_order": "none"}, "notes_on_the_results": {"notes": ["The gradients are for atoms at rest. Vzz is the tensor's principal value of largest size, in 10²¹ V/m², and η its asymmetry. C_Q is the size of eQVzz/h, for ⁶³Cu, which has spin 3/2 and Q = −220 mb (Stone, IAEA, INDC(NDS)-0833, 2021). A site's number counts its element's sites in the structure's order. None is given as a value, since a gradient at Cu didn't settle.", "The gradient at Cu didn't settle, since its Vzz of about −0.60 changes by 0.28 on a coarser mesh of k-points.", "Vzz at other sites: Ba −4.46, In1 −13.5, In2 −2.85, In3 +5.61.", "At another element's site that isn't called unsure, a coarser mesh of k-points may change the gradient by up to a quarter, or by 0.04 × 10²¹ V/m² where it is small.", "The remaining notes are on the crystal's structure and ground state.", "Another structure of this formula, one from Alexandria in space group Cmcm, lies 33 meV per atom below the crystal."]}, "run_times": {"this_property": ["r²SCAN single point with electric field gradients (12 atoms, 576 k-points): 41 s on 16 vCPUs (Intel Xeon).", "r²SCAN single point with electric field gradients (12 atoms, 256 k-points): 90 s on 4 vCPUs (Intel Xeon).", "Together these used 17 vCPU-minutes."]}}